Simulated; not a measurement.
{"formula": "La2PdAl4Ge2", "space_group": "I4/mmm", "property": "relaxed structure and formation energy", "method": {"name": "r²SCAN", "program": "dft", "known_error": "On alloys and other crystals with few anions or none in our tests, it missed measured formation enthalpies by 0.05 eV per atom and volumes by 1.5% on average. Its competing phases and elements may have used any of our builds. Put on one zero, their energies agreed within 0.13 meV per atom in nine of ten, but about one magnetic run in fifty ended in another state."}, "notes": ["A learned potential took the relaxation's first steps, and DFT finished it. No distortion of lower symmetry was looked for, except any that an order of spins or orbitals brings, so the crystal may be unstable against one.", "The hull is built from a list of measured and predicted phases of these elements, in the same method. Most of those were relaxed by a learned potential and then loosely by DFT, which in a few left the potential's cell as it was.", "In our tests the cohesive energies of 22 transition metals missed by 0.4 eV per atom on average, and a compound carries its elements' errors in proportion.", "The states at the Fermi level are averaged over about 0.1 eV.", "The formation energy is relative to double hcp La, fcc Pd (ferromagnetic in r²SCAN, unlike the real metal; the moments lower that metal by about 10 meV per Pd atom), fcc Al and diamond Ge.", "Our list of phases has no other structure of this formula, so none was compared."], "values": {"formation_energy_eV_per_atom": -0.732, "energy_above_hull_meV_per_atom": 36, "cohesive_energy_eV_per_atom": 4.52, "band_gap_eV": 0.0, "states_at_fermi_level_per_eV_per_atom": 0.46, "unenhanced_sommerfeld_coefficient_mJ_per_K2_per_mol_of_atoms": 1.08, "density_g_per_cm3": 5.59, "volume_Å3_per_atom": 21.03, "magnetic_order": "none", "dimensions_of_bonding": 3, "is_polar": false, "nearest_neighbours_Å": {"Pd–Al": 2.56, "Al–Ge": 2.8, "La–Ge": 3.12}, "neighbours": {"La": "5 Ge (4 at 3.12 and 1 at 3.22 Å) and 4 Al at 3.19 Å", "Pd": "8 Al at 2.56 Å [cube]", "Al": "2 Pd at 2.56 Å, 5 Al (1 at 2.71 and 4 at 3.07 Å), 2 Ge at 2.80 Å and 2 La at 3.19 Å", "Ge": "4 Al at 2.80 Å and 5 La (4 at 3.12 and 1 at 3.22 Å)"}, "shortest_distances_of_other_pairs_Å": {"La–Pd": 3.7}, "lowest_mixture_of_other_formulas": [{"formula": "LaAlGe", "space_group": "I4_1md", "share_of_atoms": 0.421, "formation_energy_eV_per_atom": -0.803, "structure_is_from": "the Materials Project"}, {"formula": "La4Pd9Al24", "space_group": "P-1", "share_of_atoms": 0.216, "formation_energy_eV_per_atom": -0.726, "structure_is_by_analogy": true}, {"formula": "LaPdAl4Ge2", "space_group": "R-3m", "share_of_atoms": 0.187, "formation_energy_eV_per_atom": -0.636, "structure_is_by_analogy": true}, {"formula": "LaPdAl2Ge", "space_group": "I4mm", "share_of_atoms": 0.175, "formation_energy_eV_per_atom": -0.876, "structure_is_by_analogy": true}], "energy_above_that_mixture_meV_per_atom": 36}, "structure": {"cell": {"a": 4.34, "c": 20.093}, "sites": [["La", "4e", 0, 0, 0.1841], ["Pd", "2a", 0, 0, 0], ["Al", "8g", 0, 0.5, 0.0674], ["Ge", "4e", 0, 0, 0.3443]], "relaxed_in": "r²SCAN", "before_relaxation": {"source": "a calculated one, made by putting other elements into a structure from the Materials Project or the Crystallography Open Database and relaxing it with the learned potential PET-OMat", "space_group": "I4/mmm", "cell": {"a": 4.373, "c": 20.03}, "sites": [["La", "4e", 0, 0, 0.184], ["Pd", "2a", 0, 0, 0], ["Al", "8g", 0, 0.5, 0.0677], ["Ge", "4e", 0, 0, 0.3452]]}}, "notes_on_the_results": {"notes": ["No lower state came from starting with parallel or opposed spins."]}, "run_times": {"relaxation_and_ground_state": ["The learned potential PET-MAD, first guess at the structure, which DFT may not use (9 atoms): 29 s on 4 vCPUs (AMD EPYC).", "r²SCAN single point, 12 runs: from 6 s (9 atoms, 243 k-points, light settings) to 44 s (18 atoms, 100 k-points, spin-polarised, light settings) on 4 vCPUs, summing to 3.8 min.", "r²SCAN relaxation (9 atoms, 243 k-points, 5 steps): 15 s on 4 vCPUs (Intel Xeon 6975P-C).", "r²SCAN single point with band energies (9 atoms, 243 k-points, bands at 127 k-points): 15 s on 4 vCPUs (Intel Xeon 6975P-C).", "Together these used 19 vCPU-minutes."]}}